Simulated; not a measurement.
{"formula": "CaIn2TiO6", "space_group": "R3", "property": "relaxed structure and formation energy", "method": {"name": "r²SCAN", "program": "dft", "known_error": "On oxides and halides in our tests, it missed measured formation enthalpies by 0.07 eV per atom and volumes by 1% on average. Its competing phases and elements may have used any of our builds. Put on one zero, their energies agreed within 0.13 meV per atom in nine of ten, but about one magnetic run in fifty ended in another state."}, "notes": ["A learned potential took the relaxation's first steps, and DFT finished it. No distortion of lower symmetry was looked for, except any that an order of spins or orbitals brings, so the crystal may be unstable against one.", "The hull is built from a list of measured and predicted phases of these elements, in the same method. Most of those were relaxed by a learned potential and then loosely by DFT, which in a few left the potential's cell as it was.", "In our tests the cohesive energies of 22 transition metals missed by 0.4 eV per atom on average, and a compound carries its elements' errors in proportion.", "A label such as In1 counts that element's sites, in the structure's order.", "Our list of phases has no other structure of this formula, so none was compared.", "In a wide-gap oxide of Ti, V, Nb, Ta, Mo or W, the gap in r²SCAN is typically 0 to 15% below the measured edge of absorption, by our tests."], "values": {"formation_energy_eV_per_atom": -2.554, "energy_above_hull_meV_per_atom": 95, "cohesive_energy_eV_per_atom": 5.41, "band_gap_eV": 3.37, "gap_is_direct": false, "least_direct_gap_eV": 3.42, "density_g_per_cm3": 5.52, "volume_Å3_per_atom": 12.45, "magnetic_order": "none", "dimensions_of_bonding": 3, "is_polar": true, "nearest_neighbours_Å": {"Ti–O": 1.94, "In–O": 2.09, "Ca–O": 2.24}, "neighbours": {"Ca": "6 O (3 at 2.24 and 3 at 2.46 Å) [CaO₆ octahedron, uneven bonds, angles 77 to 106°]", "In1": "6 O (3 at 2.09 and 3 at 2.29 Å) [InO₆ octahedron, angles 76 to 106°]", "In2": "6 O (3 at 2.17 and 3 at 2.23 Å) [InO₆ octahedron, angles 72 to 103°]", "Ti": "6 O (3 at 1.94 and 3 at 2.05 Å) [TiO₆ octahedron, angles 79 to 101°]", "O1": "1 Ti at 1.94 Å, 2 In at 2.17 and 2.29 Å and 1 Ca at 2.46 Å", "O2": "1 Ti at 2.05 Å, 2 In at 2.09 and 2.23 Å and 1 Ca at 2.24 Å"}, "shortest_distances_of_other_pairs_Å": {"In–Ti": 3.04, "Ca–In": 3.16, "Ca–Ti": 3.87, "In–In": 3.94}, "lowest_mixture_of_other_formulas": [{"formula": "In2O3", "space_group": "Ia-3", "share_of_atoms": 0.5, "formation_energy_eV_per_atom": -1.851, "structure_is_from": "the Materials Project"}, {"formula": "CaTiO3", "space_group": "Pnma", "share_of_atoms": 0.5, "formation_energy_eV_per_atom": -3.447, "structure_is_from": "the Materials Project"}], "energy_above_that_mixture_meV_per_atom": 95}, "structure": {"cell": {"a": 5.449, "c": 14.524}, "sites": [["Ca", "3a", 0, 0, 0], ["In", "3a", 0, 0, 0.2178], ["In", "3a", 0, 0, 0.7209], ["Ti", "3a", 0, 0, 0.5118], ["O", "9b", 0.0282, 0.338, 0.1181], ["O", "9b", 0.0676, 0.6858, 0.2745]], "relaxed_in": "r²SCAN", "before_relaxation": {"source": "a calculated one from the Alexandria database", "space_group": "R3", "cell": {"a": 5.51, "c": 14.713}, "sites": [["Ca", "3a", 0, 0, 0], ["In", "3a", 0, 0, 0.2182], ["In", "3a", 0, 0, 0.7203], ["Ti", "3a", 0, 0, 0.5109], ["O", "9b", 0.0298, 0.3391, 0.1177], ["O", "9b", 0.0663, 0.6833, 0.2737]]}}, "notes_on_the_results": {"notes": ["Through its 6 O, Ca shares a face with 1 In, edges with 3 In, and corners with 3 In and 6 Ti. Through its 6 O, In1 shares a face with 1 Ca, edges with 3 Ti, and corners with 3 Ca and 6 In (In–O–In 125 to 136°). Through its 6 O, In2 shares a face with 1 Ti, edges with 3 Ca, and corners with 6 In (In–O–In 125 to 136°) and 3 Ti. Through its 6 O, Ti shares a face with 1 In, edges with 3 In, and corners with 6 Ca and 3 In.", "The formation energy is relative to fcc Ca, tetragonal In, ω-Ti (lower in r²SCAN than its usual form) and O₂ molecules.", "No moments survive from a start with parallel spins.", "The band gap is indirect, from a point near k = (0, 0.03, 0.55) to Γ. At their nearest, the two edges' k-points lie 0.24 Å⁻¹ apart. The least direct gap lies at Γ. Here k is in the reciprocal axes of the conventional cell."]}, "run_times": {"relaxation_and_ground_state": ["The learned potential PET-MAD, first guess at the structure, which DFT may not use (10 atoms): 18 s on 4 vCPUs (AMD EPYC).", "r²SCAN single point, 2 runs (10 atoms): 12 s (98 k-points, spin-polarised) and 14 s (7×7×7 k-mesh) on 4 vCPUs (AMD EPYC).", "r²SCAN relaxation (10 atoms, 98 k-points, 4 steps): 10 s on 4 vCPUs (AMD EPYC).", "r²SCAN single point with band energies, 3 runs (10 atoms, 98 k-points): from 9 s (bands at 19 k-points) to 19 s (bands at 89 k-points) on 4 vCPUs (AMD EPYC), summing to 40 s.", "Together these used 6.3 vCPU-minutes."]}}